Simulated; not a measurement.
{"formula": "YPt2Ge2", "space_group": "P4/nmm", "property": "phonon-limited electrical resistivity", "method": {"name": "An attempt at harmonic phonons and their coupling to the electrons by linear response in PBEsol, with spin–orbit coupling, and then at the Boltzmann equation, whose result our own script scales to the converged plasma energy", "program": "dft"}, "notes": ["The DFT code relaxed the crystal again in PBEsol, where its volume is 1.6% smaller and its cell's proportions change by 3%. Linear response gave its harmonic phonons and their coupling to the electrons, with spin–orbit coupling, on a mesh that stands for a supercell 12 Å wide. The electrons' smearing of 0.4 eV, with which the phonons were calculated, can hide a weak charge-density wave. For the sums over the Fermi surface, the phonons and their coupling were interpolated onto a much denser mesh.", "The second relaxation has no spin–orbit coupling.", "It's in PBEsol since we don't run r²SCAN's linear response with spin–orbit coupling."], "caution": "Some of these results are doubtful; see the notes after them.", "structure": {"origin_choice": 2, "cell": {"a": 4.289, "c": 10.019}, "sites": [["Y", "2c", 0.25, 0.25, 0.2496], ["Pt", "2a", 0.75, 0.25, 0], ["Pt", "2c", 0.25, 0.25, 0.6258], ["Ge", "2b", 0.75, 0.25, 0.5], ["Ge", "2c", 0.25, 0.25, 0.8674]], "relaxed_in": "r²SCAN", "starting_structure": "a calculated one from the Open Quantum Materials Database"}, "values": {"resistivity_300K_microohm_cm": null}, "ground_state": {"method": "r²SCAN", "program": "dft", "energy_above_hull_meV_per_atom": 16, "magnetic_order": "none"}, "notes_on_the_results": {"notes": ["No value is given. In PBEsol it has an imaginary harmonic phonon, of 2.8i meV at q = (0.25, 0, 0.5) in the reciprocal axes of the cell that is given. The crystal may distort, or be held by its atoms' own motion, or the functional may be wrong. A mode this small can also come from too few k-points. In that phonon, Pt has 58% of the atoms' mean square displacement and Ge 37%. That displacement is 100% in the plane of a and b. Of the mean square motion between Pt and its nearest neighbours (Ge), 3% is along the bonds and the rest across them. There were 2 runs, in which the phonons' mesh, the k-points and the Fermi surface's mesh stood for supercells of the following widths. At 12, 36 and 96 Å, some phonons came out imaginary between the calculated wavevectors, and λ was 1.30. At 16, 31 and 94 Å, a calculated phonon was imaginary, at 2.8i meV. The last run that gave numbers is the one at 12, 36 and 96 Å.", "The run's numbers follow all the same. They may be far off.", "By the Boltzmann equation, phonons give a perfect crystal 79.4 μΩ cm at 300 K, as the inverse of its mean conductivity. It is 65.8 in the plane of a and b, and 135 along c.", "Carriers, in PBEsol: a plasma energy of 4.19 eV, 0.61 states per eV per atom at the Fermi level, and a root mean square speed of 0.45 × 10⁶ m/s. The plasma energy is a root mean square over directions. It is 4.69 in the plane of a and b, and 2.97 along c. The density of states is averaged over much less than 0.1 eV, and a mean over that range differs from it.", "Scattering: λ = 1.30, and λ_tr = 1.39 with each collision counted by how much it turns the current. Half of λ_tr comes from phonons under 5.9 meV. The lifetime, by Drude's formula, is 3.50 fs.", "In μΩ cm, the resistivity is 1207 λ_tr over the square of the plasma energy in eV, times 0.99 for how fully 300 K excites the phonons, and times 0.84 for the rest: the current favours the states that scatter least, and the bands change within kT of the Fermi level. With only the temperature and the phonons' excitation changed, as in Ziman's formula, it rises by 0.342% per K at 300 K, and falls to 17.5 μΩ cm at 77 K, where that formula errs high. Half of the resistivity at 77 K comes from phonons under 5.4 meV.", "The mean free path, weighted by the current, is 2.06 nm. That is so short that a real crystal's resistivity would begin to saturate, below this value. A square wire 8 nm wide along a, the best of three directions at right angles, would have 78.4 μΩ cm, if its walls scatter every electron diffusely. Wires in other directions may differ: in our two tests on cubic metals, they gave up to 7% more in NiAl, and about twice as much in ReO₃.", "By Drude's formula, the resistivity is scaled from the plasma energy on the Fermi surface's mesh to the converged one. The mean free path isn't scaled, and its change with the mesh isn't given. With an eighth of the points on the mesh for the Fermi surface, the resistivity comes out within 1%, and the wire's differs by under 1%. The density of states on the mesh for the Fermi surface is 3% above the converged one, so λ is probably about as much too high. The figure that is given for the states at the Fermi level is the converged one, and not the mesh's. These numbers are from the run at 12, 36 and 96 Å. At q = (0, 0, 0.5), q = (0.5, 0, 0.5) and q = (0.5, 0.5, 0.5) in the reciprocal axes of the cell that is given, where a distortion would double the primitive cell, the phonons are merely interpolated, so an instability there could be missed. The usual correction of the interpolated phonons, from a finer mesh of k-points, couldn't be had, so they are interpolated plainly, which can put λ a fifth or more off.", "The remaining notes are on the crystal's structure and ground state.", "The crystal lies 16 meV per atom above another structure of this formula, one built by analogy with a form of LaPt₂Ge₂, in space group P2_1/c."], "on_the_method": {"known_error": "In our tests on 16 heavy metals it gave 0.6 to 1.3 times the measured resistivities, and typically 0.85 times. Those runs had passed the checks that this one failed."}}, "run_times": {"this_property": ["PBEsol single point, 2 runs (10 atoms): 6 s (64 k-points) and 11 s (486 k-points) on 4 vCPUs (AMD EPYC).", "PBEsol relaxation (10 atoms, 196 k-points, 7 steps): 19 s on 4 vCPUs (AMD EPYC).", "PBEsol+SOC DFPT electron–phonon coupling with its ground state, Boltzmann resistivity and Eliashberg equations (10 atoms, 216 k-points, 8-point q-mesh, 4,096-point fine k- and q-mesh): 68 min on 60 vCPUs (Intel Xeon).", "PBEsol+SOC DFPT electron–phonon coupling with its ground state, Boltzmann resistivity and Eliashberg equations, stopped early after an imaginary phonon (10 atoms, 128 k-points, 16-point q-mesh): 12 min on 60 vCPUs (Intel Xeon).", "Together these used 80 vCPU-hours."]}}